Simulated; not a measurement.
{"formula": "PtCuZn2", "space_group": "I4/mmm", "property": "orbital make-up of the electronic states", "method": {"name": "r²SCAN, with Löwdin's projections of the states", "program": "our DFT code", "known_error": "In our tests on 61 crystals, our DFT code and VASP agreed within 0.05 eV on a centre and 1 point on a share nine times in ten, but another choice of orbitals often changes a share by 10 to 60% of itself, and typically moves a centre by 0.1 eV, or by 0.3 for an early metal's d and 0.7 for a metal's p."}, "notes": ["Our DFT code projects the states on free atoms' orbitals, made orthogonal by Löwdin's method, and our own script averages over energy, so counts and shares are approximate.", "A shell's centre is the mean energy of the middle 80% of its filled states, over all its element's atoms, and its marks are the means around their 10% and 90% points. Its count includes its share of the bonds, so a formally empty shell has one too.", "In our tests against measurement (in arXiv:1505.05245 and arXiv:2007.11150), r²SCAN put the d states of Zn and Cd 1.6 to 3.2 eV too high.", "Energies are from the Fermi level, and states are counted down to −12 eV, or −17 for Zn 3d. A shell may have gaps between its marks, so its centre is a mean and needn't be a level. Weight in a distant band can pull a mark far out, and the centre too.", "Densities of states are of both spins, and are converged to about 5%, except beside narrow peaks and in dips. Those at the Fermi level are averaged over about 0.1 eV, so beside a steep edge they take in its tail.", "These states are calculated without spin–orbit coupling, which would split Pt 5d."], "caution": "Some of these results are doubtful; see the notes after them.", "structure": {"cell": {"a": 3.816, "c": 7.358}, "sites": [["Pt", "2a", 0, 0, 0], ["Cu", "2b", 0, 0, 0.5], ["Zn", "4d", 0, 0.5, 0.25]], "relaxed_in": "r²SCAN", "starting_structure": "a calculated one from the Alexandria database"}, "values": {"filled_shells": {"Pt 5d": {"electrons_per_atom": 9.4, "centre_eV": -3.71, "lower_mark_eV": -6.2, "upper_mark_eV": -2.0}, "Cu 3d": {"electrons_per_atom": 9.8, "centre_eV": -3.26, "lower_mark_eV": -4.7, "upper_mark_eV": -2.3}, "Zn 3d": {"electrons_per_atom": 10.0, "centre_eV": -7.74, "lower_mark_eV": -8.2, "upper_mark_eV": -6.9}}, "states_at_the_fermi_level_per_eV_per_atom": 0.29, "mean_states_per_eV_per_atom_in_ranges_from_the_fermi_level": {"−1.5 to 0 eV": 0.27, "−0.3 to 0 eV": 0.28, "0 to 0.3 eV": 0.32, "0 to 1.5 eV": 0.28}, "shares_at_the_fermi_level_percent": {"Pt 5d": 18, "Cu 3d": 11, "Zn 3d": 1, "the rest": 70}, "states_at_the_fermi_level_per_eV_per_atom_of_its_element": {"Pt 5d": 0.21, "Cu 3d": 0.12, "Zn 3d": 0.007}}, "ground_state": {"method": "r²SCAN", "program": "our DFT code", "energy_above_hull_meV_per_atom": 0, "magnetic_order": "none"}, "notes_on_the_results": {"notes": ["Within 1.5 eV of the Fermi level the density of states, per eV and atom and averaged over about 0.1 eV, is highest (0.37) at the lower end of that range. Within 1.5 eV of the Fermi level it is lowest (0.18) at the upper end of that range.", "The rest of the states lies in shells that aren't named, such as most elements' outer s, or in no orbital, as between the atoms. At the Fermi level it is so large that the named shells are a poor description. Most metals' empty p shells aren't projected on, so their neighbours' counts and shares take in part of that weight."]}, "run_times": {"this_property": ["Our DFT code, r²SCAN single point with density of states (4 atoms, 11×11×11 k-mesh, 19×19×19 k-mesh for the density of states): 20 s on 4 vCPUs (AMD EPYC)."]}}